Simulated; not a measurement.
{"formula": "Sr3YSe4", "space_group": "Cmmm", "property": "plasma frequency and Fermi velocity", "method": {"name": "r²SCAN+rVV10", "program": "The DFT code and BoltzTraP2 26.3.1", "known_error": "In our tests on 28 metals, its plasma frequencies missed the measured ones by 13% in the median and were mostly too high, most of all in the magnets Fe and FeSn, at 1.7 and 2.6 times the measured."}, "notes": ["BoltzTraP2 interpolated the bands from 413 irreducible k-points. The sums over the Fermi surface are at 300 K, without spin–orbit coupling. The plasma frequency is Drude's, unscreened. All electrons are taken to have one mean free path λ, which isn't calculated. Correlations that make electrons heavier are left out."], "structure": {"cell": {"a": 8.643, "b": 12.183, "c": 4.283}, "sites": [["Sr", "2a", 0, 0, 0], ["Sr", "4f", 0.25, 0.25, 0.5], ["Y", "2b", 0.5, 0, 0], ["Se", "4h", 0.2648, 0, 0.5], ["Se", "4i", 0, 0.2587, 0]], "relaxed_in": "r²SCAN+rVV10", "starting_structure": "a calculated one from the Alexandria database"}, "values": {"plasma_frequency_eV": 3.24, "rms_fermi_velocity_1e5_m_per_s": 6.67, "resistivity_times_mean_free_path_1e-16_ohm_m2": 31.6, "lowest_plasma_frequency_eV": 3.04, "highest_plasma_frequency_eV": 3.45, "resistivity_times_mean_free_path_along_best_axis_1e-16_ohm_m2": 28.7, "resistivity_times_mean_free_path_along_worst_axis_1e-16_ohm_m2": 36.5}, "ground_state": {"method": "r²SCAN+rVV10", "program": "dft", "energy_above_hull_meV_per_atom": 33, "magnetic_order": "none"}, "notes_on_the_results": {"notes": ["The plasma frequency is 3.45 eV along c, 3.20 along a and 3.04 along b, with a root mean square of 3.24. On their own k-mesh, these sums have 0.25 states per eV and atom at the Fermi level.", "The resistivity times λ is 28.7 × 10⁻¹⁶ Ω m² along c, 30.7 along a and 36.5 along b, with a harmonic mean of 31.6."]}, "run_times": {"this_property": ["r²SCAN+rVV10 single point with band energies, 5 runs (8 atoms, 224 k-points): from 7 s (bands at 64 k-points) to 16 s (bands at 320 k-points) on 16 vCPUs (AMD EPYC), summing to 62 s.", "BoltzTraP2, band interpolation and Boltzmann transport, 3 runs (8 atoms, 2 bands): from 2 s (64 irreducible k-points) to 3 s (413 irreducible k-points) on 4 vCPUs (AMD EPYC), summing to 7 s.", "Together these used 17 vCPU-minutes."]}}